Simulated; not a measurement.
{"formula": "MgZn4Te5", "space_group": "P3m1", "property": "dielectric response", "method": {"name": "r²SCAN perturbation theory for the field, and r²SCAN+rVV10 finite displacements for the vibrations, at 0 K", "program": "dft", "known_error": "In our tests against measurements, in r²SCAN, electronic permittivities of main-group and closed-shell compounds were typically 4% too high (65 crystals), and static ones under 20 were 4% off (85, mostly measured at room temperature)."}, "notes": ["The indices and the reflectance, at normal incidence, hold well below the gap and above the vibrations, and the polarisability is by Clausius and Mossotti's relation. A single permittivity is a mean over directions, and the single index and the reflectance follow from the mean electronic permittivity. The principal indices are listed lowest first, and the birefringence is their spread.", "Tensors have x along a and y in the plane of a and b, and a Born tensor is that of the atom at its site's listed position, with a row for each direction of the field. An element's sites are numbered in the structure's order.", "The listed frequencies are harmonic, at Γ and transverse, with each degenerate set given once. Stability away from Γ wasn't calculated.", "The static permittivity is for a cell that keeps its shape, so it leaves out any part from a piezoelectric strain.", "The values leave out spin–orbit coupling.", "The remaining notes are on the crystal's structure and ground state.", "The gap in r²SCAN+rVV10 is typically 20 to 30% too narrow, by our tests.", "With spin–orbit coupling a gap in r²SCAN+rVV10 is usually too narrow, so it needn't be nearer the real one than the gap without."], "caution": "Some of these results are doubtful; see the notes after them.", "values": {"static_permittivity": 9.5, "electronic_permittivity": 7.07, "ionic_permittivity": 2.44, "refractive_index": 2.66, "principal_refractive_indices": [2.651, 2.662, 2.662], "birefringence": 0.011, "reflectance_below_the_gap": 0.205, "electronic_polarisability_Å3_per_formula_unit": 46.5, "static_permittivity_tensor": [[9.46, 0, 0], [0, 9.46, 0], [0, 0, 9.59]], "electronic_permittivity_tensor": [[7.09, 0, 0], [0, 7.09, 0], [0, 0, 7.03]], "born_charges_e": [{"site": "Mg1", "mean": 1.97, "tensor": [[1.72, 0, 0], [0, 1.72, 0], [0, 0, 2.46]]}, {"site": "Mg2", "mean": 1.97, "tensor": [[1.73, 0, 0], [0, 1.73, 0], [0, 0, 2.47]]}, {"site": "Zn1", "mean": 1.93, "tensor": [[1.96, 0, 0], [0, 1.96, 0], [0, 0, 1.86]]}, {"site": "Zn2", "mean": 1.93, "tensor": [[1.96, 0, 0], [0, 1.96, 0], [0, 0, 1.86]]}, {"site": "Zn3", "mean": 1.93, "tensor": [[1.96, 0, 0], [0, 1.96, 0], [0, 0, 1.86]]}, {"site": "Zn4", "mean": 2.08, "tensor": [[2.06, 0, 0], [0, 2.06, 0], [0, 0, 2.12]]}, {"site": "Zn5", "mean": 1.99, "tensor": [[2.0, 0, 0], [0, 2.0, 0], [0, 0, 1.96]]}, {"site": "Zn6", "mean": 1.93, "tensor": [[1.96, 0, 0], [0, 1.96, 0], [0, 0, 1.86]]}, {"site": "Zn7", "mean": 1.93, "tensor": [[1.96, 0, 0], [0, 1.96, 0], [0, 0, 1.86]]}, {"site": "Zn8", "mean": 2.01, "tensor": [[2.01, 0, 0], [0, 2.01, 0], [0, 0, 2.02]]}, {"site": "Te1", "mean": -2.08, "tensor": [[-2.08, 0, 0], [0, -2.08, 0], [0, 0, -2.09]]}, {"site": "Te2", "mean": -2.07, "tensor": [[-2.06, 0, 0], [0, -2.06, 0], [0, 0, -2.09]]}, {"site": "Te3", "mean": -1.93, "tensor": [[-1.96, 0, 0], [0, -1.96, 0], [0, 0, -1.86]]}, {"site": "Te4", "mean": -1.93, "tensor": [[-1.96, 0, 0], [0, -1.96, 0], [0, 0, -1.86]]}, {"site": "Te5", "mean": -1.94, "tensor": [[-1.98, 0, 0], [0, -1.98, 0], [0, 0, -1.86]]}, {"site": "Te6", "mean": -1.97, "tensor": [[-1.7, 0, 0], [0, -1.7, 0], [0, 0, -2.5]]}, {"site": "Te7", "mean": -1.92, "tensor": [[-1.95, 0, 0], [0, -1.95, 0], [0, 0, -1.86]]}, {"site": "Te8", "mean": -1.93, "tensor": [[-1.96, 0, 0], [0, -1.96, 0], [0, 0, -1.86]]}, {"site": "Te9", "mean": -1.93, "tensor": [[-1.96, 0, 0], [0, -1.96, 0], [0, 0, -1.86]]}, {"site": "Te10", "mean": -1.97, "tensor": [[-1.71, 0, 0], [0, -1.71, 0], [0, 0, -2.49]]}], "infrared_active_frequencies_cm-1": [16, 16, 27, 30, 36, 37, 39, 39, 40, 40, 41, 73, 78, 104, 110, 127, 129, 137, 168, 169, 171, 171, 172, 174, 176, 179, 182, 185, 191, 195, 196, 200, 203, 264, 264, 292, 303], "permittivity_that_each_adds": [0.01, 0.0, 0.0, 0.0, 0.0, 0.0, 0.0, 0.0, 0.0, 0.0, 0.0, 0.0, 0.0, 0.0, 0.0, 0.0, 0.0, 0.0, 0.05, 0.22, 0.0, 0.01, 0.0, 0.07, 0.97, 0.52, 0.09, 0.0, 0.02, 0.0, 0.04, 0.01, 0.0, 0.05, 0.19, 0.16, 0.0], "other_optical_frequencies_cm-1": [175], "highest_polar_longitudinal_frequency_cm-1": 304}, "structure": {"cell": {"a": 4.33, "c": 35.871}, "sites": [["Mg", "1a", 0, 0, 0], ["Mg", "1a", 0, 0, 0.206], ["Zn", "1a", 0, 0, 0.4065], ["Zn", "1a", 0, 0, 0.6025], ["Zn", "1a", 0, 0, 0.7985], ["Zn", "1b", "1/3", "2/3", 0.1025], ["Zn", "1b", "1/3", "2/3", 0.3086], ["Zn", "1b", "1/3", "2/3", 0.5045], ["Zn", "1b", "1/3", "2/3", 0.7005], ["Zn", "1b", "1/3", "2/3", 0.8964], ["Te", "1a", 0, 0, 0.0778], ["Te", "1a", 0, 0, 0.2838], ["Te", "1a", 0, 0, 0.4801], ["Te", "1a", 0, 0, 0.6761], ["Te", "1a", 0, 0, 0.8721], ["Te", "1b", "1/3", "2/3", 0.1759], ["Te", "1b", "1/3", "2/3", 0.3821], ["Te", "1b", "1/3", "2/3", 0.5781], ["Te", "1b", "1/3", "2/3", 0.7741], ["Te", "1b", "1/3", "2/3", 0.9699]], "relaxed_in": "r²SCAN+rVV10", "starting_structure": "a calculated one from the Alexandria database"}, "ground_state": {"method": "r²SCAN+rVV10", "program": "dft", "energy_above_hull_meV_per_atom": 17, "magnetic_order": "none"}, "notes_on_the_results": {"notes": ["Of the 2.44 that the ions add to the mean permittivity, 0.97 comes from the vibration at 176 cm⁻¹ (kinetic energy 66% Zn and 34% Te), 0.52 from that at 179 cm⁻¹ (71% Zn and 29% Te) and 0.22 from that at 169 cm⁻¹ (65% Zn and 35% Te). The polar vibrations' mean frequency, weighted by what each adds and taken over inverse squares, is 186 cm⁻¹. That leaves out those under 169 cm⁻¹, which together add only 0.07.", "The lowest optical vibration's kinetic energy is 68% Te and 30% Zn, and the highest one's 90% Mg.", "The lowest frequency is too near zero to tell whether the crystal would distort, since for such a vibration a real one under 20 cm⁻¹ can't be told from an imaginary one.", "The remaining notes are on the crystal's structure and ground state.", "The ground state's band edges weren't searched for again with spin–orbit coupling, so its gap with that may be too wide."]}, "run_times": {"this_property": ["r²SCAN+rVV10 finite-difference Γ-point phonons with their ground state (20 atoms, 49 k-points): 7.3 min on 16 vCPUs (AMD EPYC).", "r²SCAN DFPT permittivity and Born charges with their ground state (20 atoms, 49 k-points, 242-point k-mesh for the density and further k-points of its own for the field's response): 4.6 min on 16 vCPUs (AMD EPYC).", "Together these used 3.2 vCPU-hours."]}}